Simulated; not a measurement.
{"material": "amorphous SiO₂/largely crystalline HfO₂ with an oxide layer of Eu, at 3.6×10¹⁴ cations/cm²", "family": "thinner and thicker dipole layers between amorphous silica and largely crystalline hafnia", "design": {"dopant": "Eu", "codopant": null, "share": 50, "cations": 4}, "added_cations_1e14_per_cm2": {"Eu": 3.63}, "method": "Learned potentials made this structure. NEP89 quenched the two films, and PET-MAD relaxed them, and then, with every mass set to 25 u, melted the middle of the stack at 5000 K, held it at 3200 K for 4.5 ps, cooled it to 1400 K in 9 ps and then to 100 K, and relaxed it. r²SCAN in VASP at 420 eV (PAW, Γ point, dipole correction) then relaxed it for up to 12 steps, towards 0.12 eV/Å. Atoms tagged 0 stayed where the potentials put them, and those tagged 2 moved as one body. A threshold shift is the vacuum step of a blank, which is the same stack with a layer of HfO₂, less this stack's. The learned potential is poor for open 4f shells, so it melted Y in place of Eu, and only the DFT relaxation tells the two apart. There Eu is trivalent, with its 4f electrons held in the core, so their levels are left out of the gap. Our DFT code has no PAW file of Eu, Gd or Yb with 4f in the core, so VASP calculated these cells. The undoped ones are our DFT code's. The blank's layer has as many cations as this one. What HSE06 adds to the blank is taken from a blank with eight. No cell was tested for whether bonds still join the silica to the hafnia.", "check_against_measurements": "At this dose the method failed its check. With La, Al and Y, mean shifts from the blank were 0.165 V off, where predicting no shift gives 0.166, though the three came out in the measured order. From the stack with no layer, which wasn't the check's zero, they were 0.05 V off. The measured values were interpolated or scaled from other doses, and the other elements and quantities are unchecked at this one. No measured shift was compared for Eu.", "limits": "There is no silicon channel, gate metal or fixed charge, and the layer was put at the interface by hand. The potentials have no explicit long-range electrostatics. PET-MAD's energies favour large dipoles more than r²SCAN's do, so it probably exaggerates differences between layers. The slab's free faces can set its gap. The melt's height is fixed by an assumed volume for each oxide, which the added thickness mostly repeats.", "note": "This is one small glass. Its step scatters from glass to glass by 0.6 to 1.2 V, depending on the layer, so only the mean of many is a prediction. A state's shares are of its weight inside VASP's PAW spheres, and another division would give other shares.", "zero_of_the_shifts": "The blank only adds HfO₂ to HfO₂, which should shift nothing, yet its vacuum step lies 0.21 ± 0.05 V from that of the stack with no layer, for an unknown cause. So the zero of these shifts is unsure by about that much, and those from the blank were mostly more negative than the measured ones.", "threshold_shift_of_all_cells_V": {"mean": -0.26, "standard_error": 0.078, "cells": 127, "mean_from_the_stack_with_no_layer": -0.049}, "r2SCAN": {"vacuum_step_hafnia_less_silica_eV": -0.399, "slab_gap_eV": 3.539, "highest_filled_state_shares": {"O": 0.89, "Si": 0.0, "Hf": 0.11, "Eu": 0.0}, "lowest_empty_state_shares": {"O": 0.15, "Si": 0.0, "Hf": 0.75, "Eu": 0.1}, "threshold_shift_V": -0.524, "largest_force_left_eV_per_angstrom": 0.105, "dopants": {"Eu": {"effective_coordination_number": 5.48, "oxygen_bond_angstrom": 2.307, "share_of_its_oxygens_on_Si": 0.52, "share_of_its_oxygens_on_Hf": 0.71}}, "Si_O_Si_bridges": 39, "oxygens_on_one_Si": 18, "O_O_bonds": 0}, "structure_from_the_learned_potentials": {"cell_angstrom": [10.5, 10.5, 28.0], "elements": "O O Si Si Si O O O Si O O Si O O Si O Si O Si Si O O O O O Si O Si O O O O Si O Si Si O O Si O O O O Si O O O O O O Si O O Si O O O O O O Si O Si O Si Si O O O Si Si O O O O O O O Hf O O Hf O Hf O Hf Hf O Hf O Hf Hf O O Hf O O O Hf O O O O O O Hf O O Hf O O Hf O O Hf O Hf O Hf O Hf Hf Hf O Hf O Hf O O O Hf O O O O O O O O O Hf O O Hf O Eu Eu O Eu O O Eu O O", "tags": "1110001110011001101110100001111000000010001001111010111100111110101110002211112111212211122112112221222112211121111121111221221112121211221111121111111111", "positions_angstrom": [[5.874, 9.033, 10.371], [9.766, 0.825, 10.348], [2.126, 7.037, 10.939], [5.177, 0.056, 6.834], [10.236, 8.836, 7.219], [8.065, 0.122, 8.533], [3.02, 4.115, 13.296], [3.737, 0.267, 10.242], [6.13, 2.662, 11.502], [1.141, 4.42, 7.613], [4.697, 5.555, 5.653], [9.221, 1.339, 13.689], [7.765, 10.49, 15.995], [2.021, 5.082, 5.248], [1.091, 3.98, 6.047], [1.332, 8.436, 11.188], [3.075, 9.818, 14.476], [6.965, 6.523, 6.796], [9.116, 10.057, 9.618], [4.591, 3.957, 9.174], [1.392, 6.379, 9.606], [5.476, 10.496, 8.396], [7.845, 7.072, 9.08], [4.266, 1.364, 6.434], [8.49, 2.088, 6.804], [3.159, 6.142, 5.779], [2.283, 10.496, 5.463], [5.346, 0.047, 9.964], [1.867, 6.215, 12.349], [1.668, 1.829, 10.538], [4.946, 4.682, 15.475], [9.384, 10.019, 6.423], [2.674, 8.983, 5.977], [4.204, 9.258, 6.554], [2.622, 1.268, 6.447], [8.585, 3.684, 6.46], [8.774, 4.814, 7.64], [2.877, 6.382, 7.366], [2.846, 1.4, 9.45], [6.706, 0.15, 6.227], [2.934, 7.616, 5.095], [1.292, 8.655, 6.808], [8.65, 10.388, 13.394], [8.154, 0.487, 6.955], [1.854, 2.555, 5.868], [8.403, 9.043, 10.655], [3.236, 4.797, 9.328], [6.116, 9.167, 18.203], [5.316, 3.758, 10.594], [9.471, 7.399, 7.027], [2.906, 5.684, 13.525], [7.084, 4.106, 5.869], [6.558, 8.118, 15.599], [0.39, 1.276, 11.397], [6.22, 1.223, 10.664], [4.272, 9.692, 13.435], [10.009, 3.853, 5.614], [5.543, 4.683, 8.017], [2.642, 0.905, 14.676], [6.679, 6.968, 11.429], [7.237, 7.953, 10.308], [3.678, 7.433, 10.868], [0.791, 8.947, 12.6], [2.164, 1.002, 8.006], [5.59, 2.006, 17.555], [2.068, 5.464, 8.429], [10.09, 2.217, 12.524], [3.947, 2.476, 8.92], [5.459, 2.154, 12.92], [8.352, 6.4, 7.659], [6.032, 5.204, 6.543], [10.206, 9.215, 8.8], [9.424, 3.26, 21.261], [1.918, 10.121, 20.642], [6.849, 1.937, 20.488], [2.07, 1.57, 19.109], [6.618, 8.994, 13.125], [7.652, 6.3, 13.991], [3.36, 8.521, 21.09], [10.273, 3.046, 17.112], [10.229, 4.93, 19.33], [5.07, 7.932, 12.262], [10.002, 8.605, 22.905], [5.968, 3.796, 19.983], [1.948, 1.526, 22.567], [3.129, 1.485, 20.904], [8.895, 1.209, 17.116], [4.896, 5.509, 20.169], [6.496, 6.042, 15.76], [4.178, 3.303, 21.056], [8.735, 1.342, 21.056], [0.578, 10.314, 19.023], [7.763, 6.606, 17.353], [6.859, 4.677, 21.801], [5.909, 10.249, 20.042], [2.334, 5.962, 15.067], [9.814, 6.955, 21.019], [7.261, 7.668, 22.832], [5.986, 6.541, 21.88], [7.242, 2.054, 17.68], [9.929, 10.096, 20.765], [1.553, 3.477, 20.767], [2.029, 8.573, 22.72], [5.099, 3.51, 18.053], [8.917, 10.044, 18.267], [0.675, 6.847, 22.48], [1.772, 6.737, 20.782], [9.887, 1.659, 19.261], [7.85, 8.691, 17.095], [2.351, 4.779, 18.731], [1.941, 4.952, 22.79], [1.33, 1.799, 15.926], [10.132, 1.431, 15.026], [7.899, 4.493, 15.831], [8.847, 4.916, 17.548], [2.58, 3.289, 16.337], [8.768, 5.165, 21.022], [7.485, 3.454, 11.81], [0.903, 3.208, 18.859], [4.302, 6.567, 13.449], [1.002, 6.53, 18.796], [3.072, 5.098, 21.081], [0.56, 3.309, 22.461], [9.347, 8.306, 15.692], [8.431, 8.464, 21.427], [9.944, 1.344, 22.749], [4.335, 8.353, 17.511], [2.49, 6.938, 17.407], [7.763, 4.439, 19.219], [7.428, 10.258, 21.424], [3.438, 5.141, 16.862], [9.965, 5.135, 22.802], [4.956, 1.027, 18.733], [5.445, 8.313, 20.643], [7.545, 6.88, 20.471], [0.512, 8.407, 18.444], [3.99, 6.688, 22.142], [4.356, 10.445, 21.328], [5.25, 1.544, 16.023], [0.752, 0.377, 17.088], [8.279, 8.252, 13.945], [10.492, 6.033, 17.06], [4.974, 6.505, 17.183], [0.736, 10.194, 22.354], [10.06, 8.031, 13.056], [6.424, 0.404, 14.22], [0.99, 7.655, 15.863], [3.307, 9.165, 15.954], [4.163, 2.872, 14.517], [7.941, 2.219, 14.145], [0.763, 0.055, 12.388], [8.351, 4.258, 13.503], [1.774, 8.9, 13.964], [3.325, 8.716, 19.107]]}, "structure_after_r2SCAN": {"cell_angstrom": [10.5, 10.5, 28.0], "elements": "O O Si Si Si O O O Si O O Si O O Si O Si O Si Si O O O O O Si O Si O O O O Si O Si Si O O Si O O O O Si O O O O O O Si O O Si O O O O O O Si O Si O Si Si O O O Si Si O O O O O O O Hf O O Hf O Hf O Hf Hf O Hf O Hf Hf O O Hf O O O Hf O O O O O O Hf O O Hf O O Hf O O Hf O Hf O Hf O Hf Hf Hf O Hf O Hf O O O Hf O O O O O O O O O Hf O O Hf O Eu Eu O Eu O O Eu O O", "tags": "1110001110011001101110100001111000000010001001111010111100111110101110002211112111212211122112112221222112211121111121111221221112121211221111121111111111", "positions_angstrom": [[5.902, 9.011, 10.376], [9.804, 0.828, 10.329], [2.221, 7.009, 10.925], [5.177, 0.056, 6.834], [10.236, 8.836, 7.219], [8.065, 0.122, 8.533], [3.046, 4.039, 13.265], [3.763, 0.26, 10.241], [6.226, 2.632, 11.431], [1.141, 4.42, 7.613], [4.697, 5.555, 5.653], [9.335, 1.273, 13.662], [7.99, 10.367, 15.979], [2.021, 5.082, 5.248], [1.091, 3.98, 6.047], [1.486, 8.44, 11.156], [3.186, 9.742, 14.42], [6.965, 6.523, 6.796], [9.123, 10.067, 9.617], [4.604, 3.944, 9.17], [1.416, 6.373, 9.614], [5.476, 10.496, 8.396], [7.872, 7.079, 9.071], [4.266, 1.364, 6.434], [8.49, 2.088, 6.804], [3.159, 6.142, 5.779], [2.283, 10.496, 5.463], [5.368, 0.021, 9.964], [1.955, 6.19, 12.334], [1.714, 1.843, 10.517], [5.139, 4.59, 15.418], [9.384, 10.019, 6.423], [2.674, 8.983, 5.977], [4.204, 9.258, 6.554], [2.622, 1.268, 6.447], [8.585, 3.684, 6.46], [8.774, 4.814, 7.64], [2.877, 6.382, 7.366], [2.88, 1.394, 9.438], [6.706, 0.15, 6.227], [2.934, 7.616, 5.095], [1.292, 8.655, 6.808], [8.768, 10.318, 13.376], [8.154, 0.487, 6.955], [1.854, 2.555, 5.868], [8.418, 9.053, 10.655], [3.235, 4.767, 9.313], [6.308, 9.076, 18.111], [5.349, 3.727, 10.577], [9.471, 7.399, 7.027], [2.986, 5.615, 13.501], [7.084, 4.106, 5.869], [6.721, 7.988, 15.6], [0.449, 1.266, 11.363], [6.279, 1.192, 10.606], [4.356, 9.609, 13.345], [10.009, 3.853, 5.614], [5.543, 4.683, 8.017], [2.763, 0.818, 14.658], [6.746, 6.924, 11.405], [7.27, 7.947, 10.308], [3.784, 7.352, 10.831], [0.879, 8.925, 12.55], [2.164, 1.002, 8.006], [5.771, 1.886, 17.551], [2.068, 5.464, 8.429], [10.173, 2.203, 12.499], [3.979, 2.46, 8.895], [5.598, 2.121, 12.855], [8.352, 6.4, 7.659], [6.032, 5.204, 6.543], [10.206, 9.215, 8.8], [9.755, 3.101, 21.166], [2.249, 9.962, 20.548], [7.194, 1.786, 20.419], [2.33, 1.416, 19.015], [6.725, 8.869, 13.133], [7.805, 6.214, 13.955], [3.692, 8.362, 20.996], [10.459, 2.92, 17.085], [10.527, 4.775, 19.266], [5.146, 7.861, 12.256], [10.334, 8.446, 22.811], [6.294, 3.635, 19.928], [2.28, 1.367, 22.472], [3.461, 1.325, 20.81], [9.092, 1.055, 17.14], [5.232, 5.349, 20.104], [6.726, 5.905, 15.742], [4.509, 3.144, 20.962], [9.066, 1.183, 20.962], [0.885, 10.197, 18.961], [8.011, 6.483, 17.306], [7.19, 4.518, 21.707], [6.227, 10.103, 19.976], [2.49, 5.883, 15.057], [10.146, 6.796, 20.925], [7.592, 7.508, 22.737], [6.317, 6.382, 21.786], [7.426, 1.907, 17.648], [10.26, 9.937, 20.671], [1.885, 3.318, 20.673], [2.361, 8.413, 22.626], [5.326, 3.412, 18.003], [9.085, 9.883, 18.279], [1.006, 6.688, 22.386], [2.103, 6.577, 20.687], [10.188, 1.505, 19.181], [8.044, 8.564, 17.064], [2.63, 4.684, 18.708], [2.272, 4.793, 22.695], [1.446, 1.725, 15.902], [10.273, 1.392, 14.969], [8.138, 4.387, 15.779], [9.115, 4.791, 17.475], [2.697, 3.201, 16.389], [9.1, 5.005, 20.927], [7.604, 3.406, 11.668], [1.217, 3.092, 18.778], [4.393, 6.473, 13.392], [1.265, 6.402, 18.764], [3.403, 4.938, 20.987], [0.892, 3.15, 22.367], [9.498, 8.185, 15.632], [8.762, 8.305, 21.332], [10.276, 1.185, 22.654], [4.575, 8.216, 17.402], [2.766, 6.816, 17.397], [8.071, 4.283, 19.137], [7.759, 10.098, 21.33], [3.67, 5.04, 16.842], [10.296, 4.976, 22.707], [5.176, 0.963, 18.804], [5.776, 8.153, 20.549], [7.882, 6.732, 20.38], [0.818, 8.298, 18.336], [4.322, 6.529, 22.048], [4.688, 10.286, 21.234], [5.374, 1.389, 16.049], [0.873, 0.253, 17.007], [8.408, 8.156, 13.91], [10.746, 5.92, 17.043], [5.218, 6.369, 17.155], [1.068, 10.035, 22.26], [10.137, 7.999, 12.94], [6.554, 0.327, 14.214], [1.193, 7.663, 15.904], [3.468, 9.044, 15.871], [4.278, 2.785, 14.468], [8.047, 2.158, 14.078], [0.824, 0.034, 12.339], [8.571, 4.188, 13.372], [1.86, 8.869, 13.908], [3.643, 8.582, 19.028]]}, "run_times": ["melt and quench of 2 cells with the learned potential PET-MAD, 64 runs (154 atoms): 1,886 to 5,614 s each on 4 vCPUs (AMD EPYC, Intel Xeon).", "r²SCAN relaxation in VASP, 127 runs (154 atoms): 874 to 3,984 s each on 16 vCPUs (AMD EPYC, Intel Xeon).", "HSE06 single point in VASP, 4 runs (154 atoms): 1,485 to 1,872 s each on 16 vCPUs (AMD EPYC, Intel Xeon)."]}